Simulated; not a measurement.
{"formula": "CuSnSbSe3", "space_group": "P2_1/m", "property": "Mössbauer parameters", "of": {"nucleus": "119Sn"}, "method": {"name": "r²SCAN+rVV10", "program": "dft", "known_error": "In our tests its isomer shifts missed 27 measured ones by 0.12 mm/s on average, and its splittings were typically a quarter off, and too large for tin(II)."}, "notes": ["The parameters are for atoms at rest. Velocities are for the γ ray of 23.87 keV. The splitting has the sign of eQVzz, for the excited level's tabulated quadrupole moment Q of −132 mb (Stone, IAEA, INDC(NDS)-0833, 2021).", "The isomer shift is against CaSnO₃ or SnO₂, from the density at the nucleus by a straight line that is fitted to the measured shifts of 27 sites. How well it ranks similar crystals hasn't been tested.", "Spin–orbit coupling is left out, which can move the gradients at and beside Sn and Sb. In our tests it moved some heavy elements' by next to nothing, and Bi's in Bi₂Se₃ by over half.", "The remaining notes are on the crystal's structure and ground state.", "r²SCAN+rVV10 puts Cu's and Ag's filled d levels too high, so such a compound's gap is typically 0.6 to 1.1 eV too narrow, and can close."], "values": {"sites": {"Sn": {"isomer_shift_mm_per_s": 3.68, "quadrupole_splitting_mm_per_s": -0.34, "Vzz_1e21_V_per_m2": 4.09, "asymmetry": 0.02, "Vzz_axis": "at 82° to its shortest bond (to Se)"}}}, "structure": {"cell": {"a": 8.389, "b": 4.002, "c": 8.897, "beta": 100.42}, "sites": [["Cu", "2e", 0.0664, 0.25, 0.0781], ["Sn", "2e", 0.1856, 0.25, 0.7679], ["Sb", "2e", 0.6731, 0.25, 0.6396], ["Se", "2e", 0.0996, 0.25, 0.362], ["Se", "2e", 0.5833, 0.25, 0.3305], ["Se", "2e", 0.7689, 0.25, 0.986]], "relaxed_in": "r²SCAN+rVV10", "starting_structure": "a calculated one from the Alexandria database"}, "ground_state": {"method": "r²SCAN+rVV10", "program": "dft", "energy_above_hull_meV_per_atom": 76, "magnetic_order": "none"}, "notes_on_the_results": {"notes": ["By Löwdin's projections, Sn's valence shell holds 1.89 s and 1.75 p electrons, of which the p orbital along the axis of Vzz holds 0.57 electrons, and the two across it 0.59 each on average. These counts move charge from anions to cations, so they compare only between sites with like neighbours, and to about 0.03 electron. In our tests an imbalance of under 0.2 electron followed the gradient poorly. In a few test crystals an s electron was worth about +3.6 mm/s of shift, and a p electron −0.4."]}, "run_times": {"this_property": ["r²SCAN+rVV10 single point with electric field gradients (12 atoms, 150 k-points): 15 s on 16 vCPUs (AMD EPYC).", "r²SCAN+rVV10 single point (12 atoms, 150 k-points): 17 s on 16 vCPUs (AMD EPYC).", "Together these used 8.5 vCPU-minutes."]}}